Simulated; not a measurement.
{"subject": "A step of wet etching: the Si–Si bond of SiF₂–Si on an edge of a ten-atom cage cut from silicon and capped with H, as on a (100) face, attacked in water by peracetic acid with HF, as an oxidant, with 3 further water molecules", "context": "The cluster is a free molecule that stands for one site of silicon, with no lattice to hold it. The etchant is met in mixtures of HF, H₂O₂ and acetic acid. Clusters and etchants are crossed systematically, so this needn't be a workable etch, and one step's rate isn't a film's etch rate.", "cluster_smiles": "F[Si:1]1(F)[SiH]2[SiH2][SiH]3[SiH2][SiH]([SiH2]2)[SiH2][SiH:2]1[SiH2]3", "etchant_smiles": "[OH:3][O:4]C(C)=O.F", "numbered_atoms": "1 is the centre, 2 leaves it, and 3 or an atom like it attacks, and parts from 4. Protons on N, O, S and halogens are free to move, so the names are of the starting forms.", "total_charge": 0, "method": {"search": "A learned potential (OrbMol-v2), with a correction for the solvent that we fitted to DFT, searched at random for the complexes, intermediates and saddles, with protons passing directly or by way of the other molecules. It kept only paths on which the named etchant breaks the named bond, though a water may bind the centre too, and which leave the cluster's other bonds whole. So an attack by another of the molecules, on another bond or on a capping group may be faster. Most of that search ran on a quicker network that we taught to copy the potential, which then refined the lowest. All structures are closed shells, so no path by way of radicals, or of the solid's own electrons and holes, was searched.", "structures_and_vibrations": "B3LYP-D4 in PySCF, in a C-PCM continuum of water with SMD's radii (but at least 2 Å for metals), then converged the lowest candidates, followed each saddle downhill to both its ends by relaxations in short steps, and gave the vibrations, by differences of its forces. Its basis is def2-SVP on H to F, and def2-TZVP on heavier atoms without the main groups' f functions, with diffuse functions on N, chalcogens and halogens. Every structure, vibration and energy here is from DFT or beyond. ", "energies": "Final energies are single points by PySCF, in the def2-TZVPD basis with density fitting, in SMD's continuum of water at 25 °C, with SMD18's radii for Br and I and at least 2 Å for each metal. Elements past Kr have def2's scalar-relativistic core potentials, and there is no other relativity, no spin–orbit coupling and no counterpoise correction. The second continuum is C-PCM, with 1.2 times the van der Waals radii (1.32 Å for H, and at least 2.4 Å for metals) and no surface tensions. The values in a vacuum are on the same structures. There most ions with two or more negative charges don't bind their last electrons, which only the basis holds in. CCSD(T) is a composite estimate of its basis limit in a vacuum, with ωB97M-V's solvation energy added: Hartree–Fock in quadruple zeta, MP2's correlation extrapolated from triple and quadruple zeta (both by PySCF), and Psi4's DLPNO-CCSD(T) less its local MP2 in triple zeta, with its normal cut-offs, but for a tight one on pairs and looser ones on triples. The bases are jun-cc-pV(n+d)Z for H, B to F and Al to Cl, cc-pwCVnZ for the d block, and aug-cc-pwCVnZ less its highest diffuse shell for the heavier p block, with core potentials from Cu on. The d block's outer cores and the heavier p block's d shells are correlated, and other cores are frozen. On 14 small reactions of ours, the local approximation was 0.014 eV (0.6% of their mean size) from canonical CCSD(T) on average, and at most 0.04 eV (3%), and bound every complex a little too weakly.", "charges_and_bond_orders": "Charges, Wiberg's bond orders (both in intrinsic atomic orbitals) and frontier levels are ωB97M-V's in SMD. Atoms are numbered by their lines in that point's own structure, and angles are in degrees.", "free_energies": "A free energy adds to each method's energy the zero-point and thermal terms of a rigid rotor and harmonic oscillator, with Grimme's free-rotor entropy for soft modes, at 1 mol/L. Each state is the lowest arrangement that was found for it, with no symmetry number or entropy of conformers, so values are for one bond. Changes of conformer and of hydrogen bonds, the moves of protons away from an intermediate's centre or within the reactants' and products' complexes, and a metal's uptake of water are all taken to be fast.", "barriers_and_rates": "The barrier is the largest rise in free energy along the path, from the separate reactants, their complex, or any intermediate that is reached before that rise's top. B3LYP-D4, with estimated thermal terms, judges which minima off the path are so reached. But where such a minimum seemed deep enough to raise the barrier, and its way in lay within about 30 kJ/mol of that top, ωB97M-V at 25 °C settles it for all methods. Every method's barrier is along the path that is lowest by ωB97M-V, which needn't be its own lowest. Rates are Eyring's, with no tunnelling or recrossing. The continuum is that of pure water at 25 °C at every temperature, which is a rough stand-in for a hot or concentrated bath, and its own entropy is counted in the energy. Bringing molecules together costs a gas's entropy here, so a barrier from the separate reactants probably grows too fast with temperature, by roughly 15 kJ/mol in 100 K, and these rates give no reliable activation energy."}, "known_errors": "These calculations missed their check against measurements, in every method. On 31 measured rates of molecules in water, ωB97M-V's barriers are 13 kJ/mol (17%) off on average, which is over a hundredfold in rate. It orders 49 of 53 clearly different pairs of molecules' rates rightly, but its differences are about as far off as the measured ones are large. Against 19 etch rates of Si, Ge and their compounds, each taken as one site's barrier, it's 27 kJ/mol (30%) off, and orders only 16 of 21 clear pairs rightly, so it doesn't predict selectivities. Its 22 activation energies are 30 kJ/mol (51%) too low on average. No molecule tested an oxidation, fluoride's attack on Si, or any bond of Si or Ge but Si–O, and nothing tested HfO₂, ZrO₂, a low-k film or any III–V compound but AlN. For Si–Si and Si–H bonds, ωB97M-V's barriers are 4 kJ/mol (5%) off on average against five etch rates of silicon, in baths with no oxidant. In our oxidations by peroxides, ωB97M-V is on average 14 kJ/mol (about 12% of the barrier) above CCSD(T) at 100 highest saddles whose O–O is over 1.7 Å, by up to 49, but on average level with it at 292 shorter ones. So a barrier with a long O–O is probably too high, and its choice between two mechanisms with unlike O–O lengths is unreliable. The products' complex is the lowest oxidised form that was found, which may lie further steps beyond the last saddle. In our own tests, three new searches in place of the one, with an earlier and less thorough way of following them up, moved 102 barriers by 4 kJ/mol (6%) on average, 13 of them by over 10, and by at most 26. Converging and vibrating the structures again in a triple-zeta basis on every atom moved 21 smaller cases' barriers by 1.2 kJ/mol (1.4%) on average, and by at most 4. The forces leave out the grid's response. Adding it, on a finer grid, moved 34 structures' free energies by 0.3 kJ/mol on average (0.4% of a typical barrier), and by at most 3.", "separate_reactants": {"about": "The zero of every level is the cluster alone at 1 mol/L, and the etchant together with its waters at 1 mol/L, each in the continuum. That leaves out the coming together of C₂H₄O₃ and HF from a dilute bath, whose free energy is +7 kJ/mol by ωB97M-V at 1 mol/L, from three waters round each.", "cluster": {"centre": "Si2", "centre's_charge": 1.21, "centre's_neighbours": [{"atoms": "Si2–Si11", "group": "SiH(Si)(Si), which leaves", "length_ang": 2.346, "bond_order": 0.93, "charge": -0.04}, {"atoms": "Si2–F1", "group": "F", "length_ang": 1.63, "bond_order": 0.63, "charge": -0.58, "hydrogen_bonds_accepted": 0, "angle_from_the_leaving_atom": 110}, {"atoms": "Si2–F3", "group": "F", "length_ang": 1.63, "bond_order": 0.63, "charge": -0.58, "hydrogen_bonds_accepted": 0, "angle_from_the_leaving_atom": 110}, {"atoms": "Si2–Si4", "group": "SiH(Si)(Si)", "length_ang": 2.348, "bond_order": 0.93, "charge": -0.04, "angle_from_the_leaving_atom": 115}], "highest_filled_eV": -9.272, "lowest_empty_eV": 0.209}, "etchant_with_its_waters": {"molecules": "C₂H₄O₃ + HF + 3 H₂O", "highest_filled_eV": -11.069}}, "mechanism": "oxidation in several steps", "lowest_path_found": [{"point": "the reactants' complex", "molecules": "Si₁₀H₁₄F₂ + C₂H₄O₃ + F⁻ + H₃O⁺ + 2 H₂O", "free_energy_at_25_C_kJ_per_mol": {"ωB97M-V": 20.0, "PBE0-D3(BJ)": 30.1, "r²SCAN-D4": 22.7, "LC-ωPBE-D3(BJ)": 22.5, "ωB97M-V in C-PCM": 32.5}, "energy_without_thermal_terms_by_ωB97M-V_kJ_per_mol": -42.1, "centre": "Si2", "centre's_charge": 1.19, "centre's_neighbours": [{"atoms": "Si2–Si11", "group": "SiH(Si)(Si), which leaves", "length_ang": 2.352, "bond_order": 0.93, "charge": -0.01}, {"atoms": "Si2–F1", "group": "F", "length_ang": 1.627, "bond_order": 0.63, "charge": -0.57, "hydrogen_bonds_accepted": 0, "angle_from_the_leaving_atom": 116}, {"atoms": "Si2–F3", "group": "F", "length_ang": 1.654, "bond_order": 0.58, "charge": -0.6, "hydrogen_bonds_accepted": 0, "angle_from_the_leaving_atom": 103}, {"atoms": "Si2–Si4", "group": "SiH(Si)(Si)", "length_ang": 2.348, "bond_order": 0.93, "charge": -0.01, "angle_from_the_leaving_atom": 115}]}, {"point": "saddle 1", "what": "Between the two ends of its descents, Si2–O13 forms and H36 moves from O13 to F18.", "unstable_mode_per_cm": "169i", "that_mode_mostly_changes": ["F18–H36", "O13–H36", "Si2–O13"], "free_energy_at_25_C_kJ_per_mol": {"ωB97M-V": 38.4, "PBE0-D3(BJ)": 44.6, "r²SCAN-D4": 36.1, "LC-ωPBE-D3(BJ)": 38.2, "ωB97M-V in C-PCM": 50.9}, "energy_without_thermal_terms_by_ωB97M-V_kJ_per_mol": -22.2, "centre": "Si2", "centre's_charge": 1.19, "centre's_neighbours": [{"atoms": "Si2–Si11", "group": "SiH(Si)(Si), which leaves", "length_ang": 2.36, "bond_order": 0.9, "charge": -0.03}, {"atoms": "Si2–F1", "group": "F", "length_ang": 1.642, "bond_order": 0.61, "charge": -0.58, "hydrogen_bonds_accepted": 0, "angle_from_the_leaving_atom": 124}, {"atoms": "Si2–F3", "group": "F", "length_ang": 1.69, "bond_order": 0.52, "charge": -0.62, "hydrogen_bonds_accepted": 0, "angle_from_the_leaving_atom": 96}, {"atoms": "Si2–Si4", "group": "SiH(Si)(Si)", "length_ang": 2.349, "bond_order": 0.92, "charge": -0.02, "angle_from_the_leaving_atom": 115}, {"atoms": "Si2–O13", "group": "OH(O)", "length_ang": 2.137, "bond_order": 0.28, "charge": -0.42, "hydrogen_bonds_accepted": 0, "angle_from_the_leaving_atom": 82}], "other_changing_bonds": [{"atoms": "O13–H36", "length_ang": 1.189, "bond_order": 0.44}, {"atoms": "F18–H36", "length_ang": 1.161, "bond_order": 0.39}]}, {"point": "intermediate 1", "what": "an adduct", "molecules": "Si₁₀C₂H₁₇O₃F₂⁻ + HF + H₃O⁺ + 2 H₂O", "free_energy_at_25_C_kJ_per_mol": {"ωB97M-V": 38.0, "PBE0-D3(BJ)": 40.9, "r²SCAN-D4": 30.2, "LC-ωPBE-D3(BJ)": 40.0, "ωB97M-V in C-PCM": 51.0}, "energy_without_thermal_terms_by_ωB97M-V_kJ_per_mol": -28.3, "centre": "Si2", "centre's_charge": 1.18, "centre's_neighbours": [{"atoms": "Si2–Si11", "group": "SiH(Si)(Si), which leaves", "length_ang": 2.37, "bond_order": 0.87, "charge": -0.03}, {"atoms": "Si2–F1", "group": "F", "length_ang": 1.769, "bond_order": 0.43, "charge": -0.61, "hydrogen_bonds_accepted": 1, "angle_from_the_leaving_atom": 91}, {"atoms": "Si2–F3", "group": "F", "length_ang": 1.687, "bond_order": 0.55, "charge": -0.56, "hydrogen_bonds_accepted": 1, "angle_from_the_leaving_atom": 126}, {"atoms": "Si2–Si4", "group": "SiH(Si)(Si)", "length_ang": 2.348, "bond_order": 0.91, "charge": -0.02, "angle_from_the_leaving_atom": 115}, {"atoms": "Si2–O13", "group": "O(O)", "length_ang": 1.804, "bond_order": 0.52, "charge": -0.53, "hydrogen_bonds_accepted": 0, "angle_from_the_leaving_atom": 83}]}, {"point": "saddle 2", "what": "Between the two ends of its descents, Si11–O13 forms, Si2–Si11 breaks, O13–O14 breaks, H44 moves from O20 to O21 and H46 moves from O21 to O17.", "unstable_mode_per_cm": "401i", "that_mode_mostly_changes": ["O13–O14", "Si11–O13"], "free_energy_at_25_C_kJ_per_mol": {"ωB97M-V": 57.8, "PBE0-D3(BJ)": 49.1, "r²SCAN-D4": 21.8, "LC-ωPBE-D3(BJ)": 72.3, "ωB97M-V in C-PCM": 70.2}, "energy_without_thermal_terms_by_ωB97M-V_kJ_per_mol": -2.9, "centre": "Si2", "centre's_charge": 1.26, "centre's_neighbours": [{"atoms": "Si2–Si11", "group": "SiH(Si)(Si), which leaves", "length_ang": 2.435, "bond_order": 0.73, "charge": 0.01}, {"atoms": "Si2–F1", "group": "F", "length_ang": 1.729, "bond_order": 0.47, "charge": -0.6, "hydrogen_bonds_accepted": 1, "angle_from_the_leaving_atom": 90}, {"atoms": "Si2–F3", "group": "F", "length_ang": 1.688, "bond_order": 0.54, "charge": -0.57, "hydrogen_bonds_accepted": 1, "angle_from_the_leaving_atom": 138}, {"atoms": "Si2–Si4", "group": "SiH(Si)(Si)", "length_ang": 2.341, "bond_order": 0.9, "charge": -0.03, "angle_from_the_leaving_atom": 112}, {"atoms": "Si2–O13", "group": "O(O)", "length_ang": 1.731, "bond_order": 0.62, "charge": -0.55, "hydrogen_bonds_accepted": 0, "angle_from_the_leaving_atom": 73}], "other_changing_bonds": [{"atoms": "Si11–O13", "length_ang": 2.537, "bond_order": 0.14}, {"atoms": "O13–O14", "length_ang": 1.604, "bond_order": 0.76}, {"atoms": "O20–H44", "length_ang": 1.083, "bond_order": 0.56}, {"atoms": "O21–H44", "length_ang": 1.388, "bond_order": 0.27}]}, {"point": "the products' complex", "molecules": "Si₁₀H₁₄OF₃⁻ + C₂H₄O₂ + H₃O⁺ + 2 H₂O", "free_energy_at_25_C_kJ_per_mol": {"ωB97M-V": -516.1, "PBE0-D3(BJ)": -482.0, "r²SCAN-D4": -499.2, "LC-ωPBE-D3(BJ)": -502.5, "ωB97M-V in C-PCM": -505.5}, "energy_without_thermal_terms_by_ωB97M-V_kJ_per_mol": -592.5, "centre": "Si2", "centre's_charge": 1.64, "centre's_neighbours": [{"atoms": "Si2–Si11", "group": "SiH(O)(Si)(Si), which leaves", "length_ang": 3.095, "bond_order": 0, "charge": 0.68}, {"atoms": "Si2–F1", "group": "F", "length_ang": 1.762, "bond_order": 0.44, "charge": -0.61, "hydrogen_bonds_accepted": 1}, {"atoms": "Si2–F3", "group": "F", "length_ang": 1.712, "bond_order": 0.49, "charge": -0.63, "hydrogen_bonds_accepted": 0}, {"atoms": "Si2–Si4", "group": "SiH(Si)(Si)", "length_ang": 2.345, "bond_order": 0.87, "charge": -0.06}, {"atoms": "Si2–O13", "group": "O(Si)", "length_ang": 1.67, "bond_order": 0.67, "charge": -0.98, "hydrogen_bonds_accepted": 1}, {"atoms": "Si2–F18", "group": "F", "length_ang": 1.66, "bond_order": 0.58, "charge": -0.57, "hydrogen_bonds_accepted": 1}]}], "barrier": {"at_25_C_kJ_per_mol": {"ωB97M-V": 57.8, "PBE0-D3(BJ)": 49.1, "r²SCAN-D4": 36.1, "LC-ωPBE-D3(BJ)": 72.3, "ωB97M-V in C-PCM": 70.2}, "range_over_the_methods_kJ_per_mol": 36.2, "that_range_as_percent_of_ωB97M-V's_barrier": 63, "by_ωB97M-V_it_runs": "from the separate reactants to saddle 2", "its_parts_by_ωB97M-V_kJ_per_mol": {"energy_in_a_vacuum": -0.1, "the_continuum": -2.9, "zero_point_energy": 0.5, "thermal_enthalpy": -1.1, "minus_T_times_entropy": 61.3}, "the_same_rise_by_the_structures'_B3LYP-D4_kJ_per_mol": 47.3}, "rates": [{"celsius": 25, "barrier_by_ωB97M-V_kJ_per_mol": 57.8, "log10_of_the_rate_per_second_with_1_mol_per_L_of_etchant_with_its_parts_together": {"ωB97M-V": 2.7, "PBE0-D3(BJ)": 4.2, "r²SCAN-D4": 6.5, "LC-ωPBE-D3(BJ)": 0.1, "ωB97M-V in C-PCM": 0.5}}, {"celsius": 80, "barrier_by_ωB97M-V_kJ_per_mol": 69.6, "log10_of_the_rate_per_second_with_1_mol_per_L_of_etchant_with_its_parts_together": {"ωB97M-V": 2.6, "PBE0-D3(BJ)": 3.9, "r²SCAN-D4": 5.8, "LC-ωPBE-D3(BJ)": 0.4, "ωB97M-V in C-PCM": 0.7}}], "net_reaction": {"about": "That bond's reaction with the neutral reagent, between separate molecules in the continuum with no explicit water, each at 1 mol/L but for water, which is pure. The path's own products may differ from these, as by taking up water. Against eight measured equilibria, ωB97M-V's net reactions are 28 kJ/mol (109%) too favourable for the four in which HF replaces a borate's OH, and 6 (47%) off on average for the rest.", "smiles": "CC(=O)OO + F[Si]1(F)[SiH]2[SiH2][SiH]3[SiH2][SiH]([SiH2]2)[SiH2][SiH]1[SiH2]3 >> CC(=O)O + F[Si]1(F)O[SiH]2[SiH2][SiH]3[SiH2][SiH]([SiH2]2)[SiH2][SiH]1[SiH2]3", "free_energy_at_25_C_kJ_per_mol": {"ωB97M-V": -522.3, "PBE0-D3(BJ)": -494.5, "r²SCAN-D4": -503.0, "LC-ωPBE-D3(BJ)": -512.7, "CCSD(T)": -526.9, "ωB97M-V in C-PCM": -522.6}, "energy_without_thermal_terms_by_ωB97M-V_kJ_per_mol": -530.0}, "starts_in_the_search": 7765, "series": ["A bond on an edge of a ten-atom cage cut from silicon and capped with H, as on a (100) face, in which what changes is the centre's groups", "Si–Si bonds of a centre with F in cages cut from silicon, in which what changes is the site", "SiF₂–Si on an edge of a ten-atom cage cut from silicon and capped with H, as on a (100) face with each etchant"], "structures_ang": {"the separate cluster": ["F -0.947 2.317 -2.902", "Si 0.099 1.956 -1.706", "F 1.223 3.128 -1.841", "Si 1.082 -0.136 -2.120", "Si -0.638 -1.732 -2.007", "Si -1.687 -1.630 0.091", "Si -0.101 -2.027 1.776", "Si 1.587 -0.398 1.684", "Si 2.649 -0.502 -0.408", "Si 0.638 1.725 2.015", "Si -0.984 2.141 0.367", "Si -2.651 0.487 0.412", "H 1.729 -0.119 -3.462", "H -0.054 -3.086 -2.210", "H -1.624 -1.478 -3.092", "H -2.758 -2.667 0.150", "H 0.496 -3.379 1.594", "H -0.765 -1.987 3.108", "H 2.594 -0.653 2.754", "H 3.726 0.521 -0.493", "H 3.261 -1.846 -0.592", "H 1.689 2.777 1.952", "H -0.007 1.783 3.355", "H -1.562 3.508 0.496", "H -3.341 0.531 1.730", "H -3.653 0.766 -0.652"], "the reactants' complex": ["F -0.614 0.214 -2.269", "Si -0.806 1.025 -0.872", "F -1.589 2.352 -1.475", "Si 1.110 1.960 0.112", "Si 0.247 3.821 1.267", "Si -1.379 3.143 2.822", "Si -0.359 1.680 4.351", "Si 0.462 -0.205 3.214", "Si 2.086 0.530 1.688", "Si -1.392 -1.266 2.244", "Si -2.370 0.138 0.643", "Si -3.171 2.037 1.777", "O 2.346 -1.536 -1.793", "O 2.545 -0.205 -2.272", "C 2.107 -0.019 -3.533", "C 2.310 1.403 -3.954", "O 1.604 -0.895 -4.211", "F 0.396 -1.210 -0.230", "O 0.251 -3.221 -3.569", "O -1.095 -5.064 0.037", "O -0.988 -2.858 -1.349", "H 2.075 2.429 -0.919", "H 1.344 4.510 2.003", "H -0.337 4.797 0.306", "H -1.898 4.342 3.545", "H 0.753 2.387 5.047", "H -1.347 1.260 5.384", "H 1.095 -1.125 4.206", "H 2.841 -0.588 1.071", "H 3.068 1.343 2.466", "H -2.398 -1.446 3.333", "H -1.077 -2.619 1.724", "H -3.481 -0.533 -0.093", "H -4.156 1.630 2.818", "H -3.859 2.959 0.833", "H 1.583 -1.396 -1.135", "H 3.083 1.900 -3.354", "H 1.354 1.931 -3.806", "H 2.564 1.430 -5.022", "H -0.402 -2.154 -0.832", "H -0.525 -3.029 -2.248", "H 0.794 -2.415 -3.736", "H -0.290 -5.602 -0.041", "H -1.140 -4.821 0.977", "H -1.004 -3.721 -0.821", "H -0.341 -3.293 -4.333"], "saddle 1": ["F -1.584 2.922 1.108", "Si -1.768 1.331 0.747", "F -3.260 1.250 1.536", "Si -2.548 0.722 -1.384", "Si -0.977 -0.476 -2.645", "Si -0.099 -2.240 -1.370", "Si -1.871 -3.704 -0.891", "Si -3.503 -2.571 0.362", "Si -4.303 -0.773 -0.928", "Si -2.509 -1.906 2.387", "Si -0.744 -0.415 1.961", "Si 0.846 -1.557 0.667", "O 0.210 1.572 -0.027", "O 0.237 2.567 -1.068", "C 1.319 2.460 -1.871", "C 1.234 3.451 -2.991", "O 2.206 1.652 -1.696", "F 1.534 2.475 1.692", "O 3.161 -0.797 3.659", "O 3.653 1.244 2.147", "O 4.382 0.641 -0.226", "H -3.056 1.902 -2.142", "H 0.101 0.391 -3.184", "H -1.682 -1.071 -3.816", "H 0.934 -2.960 -2.173", "H -2.465 -4.213 -2.160", "H -1.368 -4.878 -0.122", "H -4.630 -3.504 0.656", "H -5.424 -0.090 -0.225", "H -4.846 -1.335 -2.198", "H -3.519 -1.290 3.290", "H -1.989 -3.130 3.061", "H -0.143 0.062 3.240", "H 2.069 -0.750 0.446", "H 1.252 -2.791 1.401", "H 0.892 2.034 0.831", "H 0.972 2.894 -3.905", "H 0.474 4.220 -2.806", "H 2.223 3.908 -3.135", "H 3.991 0.964 1.215", "H 2.222 -0.829 3.908", "H 3.337 -1.656 3.241", "H 2.777 1.745 1.992", "H 3.453 0.414 2.704", "H 5.163 1.142 -0.510", "H 3.644 0.974 -0.778"], "intermediate 1": ["F 0.285 -2.504 -0.186", "Si -0.495 -0.917 -0.184", "F -1.894 -1.725 0.300", "Si -0.155 -0.557 -2.479", "Si 0.076 1.756 -2.818", "Si 1.776 2.618 -1.443", "Si 3.786 1.555 -2.033", "Si 3.601 -0.757 -1.663", "Si 1.880 -1.585 -3.033", "Si 3.199 -1.092 0.629", "Si 1.189 -0.043 1.236", "Si 1.422 2.256 0.851", "O -1.305 0.655 0.176", "O -2.535 0.831 -0.590", "C -3.398 1.656 0.005", "C -4.597 1.902 -0.860", "O -3.216 2.156 1.104", "F -0.534 -2.875 3.805", "O 0.503 -4.015 1.990", "O -2.443 -1.415 2.904", "O -2.093 1.006 3.301", "H -1.251 -1.103 -3.332", "H -1.203 2.475 -2.572", "H 0.468 2.026 -4.232", "H 1.912 4.083 -1.700", "H 4.096 1.814 -3.468", "H 4.910 2.108 -1.224", "H 4.888 -1.416 -2.039", "H 1.779 -3.064 -2.896", "H 2.249 -1.296 -4.450", "H 3.164 -2.547 0.943", "H 4.344 -0.504 1.382", "H 0.889 -0.307 2.674", "H 0.239 3.018 1.336", "H 2.615 2.792 1.571", "H 0.057 -4.861 1.823", "H -4.560 2.949 -1.199", "H -4.620 1.237 -1.732", "H -5.504 1.771 -0.252", "H -1.698 -1.962 3.302", "H -0.079 -3.383 2.995", "H 0.420 -3.490 1.155", "H -2.383 -1.548 1.926", "H -2.259 -0.371 3.093", "H -1.154 1.221 3.423", "H -2.369 1.453 2.461"], "saddle 2": ["F 0.271 -2.353 0.098", "Si -0.491 -0.837 -0.234", "F -1.971 -1.615 0.001", "Si -0.035 -0.634 -2.521", "Si 0.154 1.646 -3.043", "Si 1.845 2.660 -1.767", "Si 3.868 1.558 -2.226", "Si 3.698 -0.704 -1.617", "Si 2.018 -1.693 -2.928", "Si 3.211 -0.827 0.678", "Si 1.187 0.285 1.127", "Si 1.464 2.533 0.548", "O -1.146 0.700 0.222", "O -2.534 1.084 -0.484", "C -3.312 1.793 0.304", "C -4.549 2.274 -0.409", "O -3.070 2.059 1.479", "F -1.488 -3.692 3.538", "O 0.620 -3.671 2.425", "O -2.898 -1.805 2.496", "O -2.120 0.376 3.354", "H -1.102 -1.265 -3.354", "H -1.144 2.344 -2.834", "H 0.514 1.799 -4.482", "H 1.967 4.091 -2.177", "H 4.189 1.666 -3.677", "H 4.978 2.203 -1.469", "H 4.999 -1.386 -1.886", "H 1.916 -3.147 -2.622", "H 2.400 -1.563 -4.363", "H 3.157 -2.248 1.118", "H 4.326 -0.172 1.422", "H 0.864 0.142 2.579", "H 0.276 3.342 0.933", "H 2.651 3.127 1.228", "H 0.941 -4.567 2.233", "H -4.466 3.366 -0.525", "H -4.665 1.812 -1.397", "H -5.424 2.059 0.221", "H -2.372 -2.547 2.922", "H -0.558 -3.705 3.045", "H 0.527 -3.221 1.554", "H -2.660 -1.803 1.536", "H -2.547 -0.862 2.896", "H -1.150 0.373 3.419", "H -2.341 1.027 2.637"], "the products' complex": ["F 1.395 1.416 -0.034", "Si 0.262 1.277 -1.376", "F -0.777 1.270 -2.737", "Si 1.443 -0.591 -2.160", "Si 0.308 -1.510 -3.990", "Si -1.807 -2.257 -3.297", "Si -1.464 -4.000 -1.758", "Si -0.405 -3.157 0.163", "Si 1.656 -2.245 -0.504", "Si -1.952 -1.699 1.165", "Si -2.378 0.157 -0.211", "Si -3.166 -0.628 -2.284", "O -0.999 1.093 -0.297", "O 2.254 1.596 3.380", "C 1.622 0.539 3.300", "C 1.532 -0.455 4.416", "O 0.972 0.178 2.215", "F 0.628 2.861 -1.710", "O 2.444 4.241 -0.101", "O 1.385 3.739 2.174", "O -1.011 3.018 1.714", "H 2.825 -0.182 -2.552", "H 1.037 -2.693 -4.532", "H 0.184 -0.522 -5.097", "H -2.550 -2.799 -4.474", "H -2.765 -4.621 -1.382", "H -0.622 -5.058 -2.385", "H -0.135 -4.284 1.105", "H 2.426 -1.741 0.664", "H 2.432 -3.380 -1.083", "H -1.539 -1.297 2.535", "H -3.232 -2.457 1.284", "H -3.423 1.019 0.406", "H -3.506 0.473 -3.224", "H -4.445 -1.321 -1.941", "H -1.003 2.345 0.995", "H 2.085 -1.362 4.123", "H 1.957 -0.043 5.338", "H 0.482 -0.746 4.568", "H 1.856 3.786 -0.737", "H 2.402 5.182 -0.333", "H 1.838 3.951 1.274", "H 0.402 3.487 1.974", "H 1.808 2.910 2.568", "H 1.131 0.780 1.439", "H -1.590 3.729 1.399"]}, "run_times": ["search by a learned potential (OrbMol-v2) plus a model of solvation (46 atoms): 1,165 s on 32 vCPUs (AMD EPYC).", "convergence of saddles, with the descents to their ends, by B3LYP-D4 in C-PCM water, in PySCF, 3 runs (46 atoms): 4,003 to 12,572 s each on 32 vCPUs (AMD EPYC, Intel Xeon).", "relaxation of the lowest candidates by B3LYP-D4 in C-PCM water, in PySCF, 5 runs (46 atoms): 403 to 3,770 s each on 32 vCPUs (AMD EPYC, Intel Xeon).", "vibrations by B3LYP-D4 in C-PCM water, in PySCF, 22 runs (26 to 46 atoms): 917 to 3,064 s each on 32 vCPUs (AMD EPYC, Intel Xeon).", "def2-TZVPD single points in PySCF, in four functionals in SMD water, and in ωB97M-V also in C-PCM and a vacuum, 9 runs (46 atoms): 1,910 to 3,568 s each on 16 vCPUs (AMD EPYC, Intel Xeon).", "search by a learned potential (OrbMol-v2) plus a model of solvation, 3 runs (20 to 27 atoms): 43 to 1,059 s each on 16 vCPUs (AMD EPYC).", "relaxation of the lowest candidates by B3LYP-D4 in C-PCM water, in PySCF, 2 runs (26 to 27 atoms): 85 to 118 s each on 16 vCPUs (AMD EPYC).", "relaxation of the lowest candidates by B3LYP-D4 in C-PCM water, in PySCF, 3 runs (8 to 20 atoms): 30 to 468 s each on 4 vCPUs (AMD EPYC).", "vibrations by B3LYP-D4 in C-PCM water, in PySCF (20 atoms): 291 s on 16 vCPUs (AMD EPYC).", "search by a learned potential (OrbMol-v2) plus a model of solvation, 2 runs (8 to 9 atoms): 22 to 279 s each on 4 vCPUs (AMD EPYC).", "vibrations by B3LYP-D4 in C-PCM water, in PySCF, 2 runs (8 to 9 atoms): 50 to 58 s each on 4 vCPUs (AMD EPYC).", "def2-TZVPD single points in PySCF, in four functionals in SMD water, and in ωB97M-V also in C-PCM and a vacuum, 2 runs (26 to 27 atoms): 649 to 669 s each on 8 vCPUs (AMD EPYC, Intel Xeon).", "def2-TZVPD single points in PySCF, in four functionals in SMD water, and in ωB97M-V also in C-PCM and a vacuum, 3 runs (8 to 20 atoms): 44 to 372 s each on 4 vCPUs (AMD EPYC)."]}